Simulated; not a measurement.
{"formula": "Ba4SrPu3O12", "space_group": "Im-3m", "property": "band gap", "method": {"name": "HSE06, without phonons or spin–orbit coupling", "program": "dft", "known_error": "We have no test on such magnets, and in our tests on four magnetic dioxides of actinides HSE06 missed the measured gap by 0.3 eV on average."}, "notes": ["Whether the gap is direct is left open, since the calculated cell is nearly 4 copies of a smaller one, whose bands it folds together.", "HSE06 with spin–orbit coupling isn't set up here for magnets.", "Spin–orbit coupling, which is left out, splits a partly filled f shell, and may change this gap markedly.", "The remaining notes are on the crystal's structure and ground state.", "A partly filled 5f shell has several states in r²SCAN, and a calculation can end in one that is up to 0.1 eV per atom above the lowest, with another gap and another ranking of the magnetic orders.", "r²SCAN can give a metal moments that are too large, or that the real one lacks, and can choose the wrong order."], "caution": "Some of these results are doubtful; see the notes after them.", "structure": {"cell": {"a": 8.821}, "sites": [["Ba", "8c", 0.25, 0.25, 0.25], ["Sr", "2a", 0, 0, 0], ["Pu", "6b", 0, 0.5, 0.5], ["O", "12d", 0.25, 0, 0.5], ["O", "12e", 0.2686, 0, 0]], "relaxed_in": "r²SCAN", "starting_structure": "a calculated one from the Alexandria database"}, "values": {"band_gap_eV": 1.28, "gap_type": null, "least_direct_gap_eV": null, "band_gap_with_spin_orbit_eV": null}, "ground_state": {"method": "r²SCAN", "program": "dft", "energy_above_hull_meV_per_atom": 37, "band_gap_eV": 0.0, "band_gap_with_spin_orbit_eV": 0.0, "magnetic_order": "ferromagnetic", "kind_of_order_is_decided_in_this_method": false}, "notes_on_the_results": {"notes": ["HSE06's state is the lower of two that were found with the d or f orbitals filled differently, by 22 meV per atom.", "The structure was relaxed as a metal's, since r²SCAN leaves it no gap.", "The remaining notes are on the crystal's structure and ground state.", "The ground state's moments on plutonium are the spins alone, without the orbital moments that spin–orbit coupling brings. The real moments on plutonium, and their order, may be quite different, or they may vanish.", "The magnetic order is undecided, since the runs disagree on how the lowest states rank.", "The ground state's Fermi level lies less than 0.1 eV above a gap of about 0.7 eV, with 1 electron between them for every 20 atoms, and less than 0.1 eV below a gap of about 0.4 eV, with 2 holes between them for every 20 atoms. r²SCAN puts the filled 5f levels of plutonium too high and the empty ones too low, which can close a gap, and then makes its magnetic order unreliable. Such salts are usually insulators, so the real crystal may well have a gap."]}, "run_times": {"this_property": ["HSE06 single point with band energies (20 atoms, 54 k-points, bands at 5 k-points, spin-polarised): 15 min on 16 vCPUs (Intel Xeon).", "HSE06 single point with band energies (20 atoms, 54 k-points, bands at 5 k-points, spin-polarised): 6.7 min on 32 vCPUs (Intel Xeon).", "PBEsol+U single point, 3 runs (20 atoms, 2×2×2 k-mesh, spin-polarised): 19 to 94 s each on 4 vCPUs (Intel Xeon), summing to 2.2 min.", "PBEsol+U search for the lowest filling of the orbitals (20 atoms, 2×2×2 k-mesh, spin-polarised, light settings): 6.0 min on 4 vCPUs (Intel Xeon).", "Together these used 8.0 vCPU-hours."]}}